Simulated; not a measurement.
{"series": "Ions by the loss of CF3 from fluorinated ethers with three to five carbons, in the gas", "what_changes": "the molecule", "about": "These values are gathered from the members' own records, and the series may have further members that aren't given here. A pair of members is compared in the methods that have both. The methods disagree on it if two put it in opposite orders, each by more than any stated margin, and it's otherwise too close to tell if one is within that margin. Signs are counted likewise. A percentage is null where the mean size is within the margin. Agreement between methods doesn't show that they're right.", "quantities": [{"quantity": "the threshold at 0 K of dissociative attachment, with the electron on what is lost, in eV", "methods_and_checks": ["A threshold is the least energy that an electron has to bring for the parts at rest, with no barrier or resonance calculated, and a negative one means that the step gives out energy. Single points in PySCF, in a triple-zeta basis with diffuse functions (quadruple zeta for CCSD(T)), on ωB97X-D3(BJ) structures, with a shared spin–orbit shift and, unless the value is vertical, zero-point energy. A member may never have been made. Each ion has the lowest form that any start reached. Other isomers weren't searched for, and may lie lower. Thresholds of attachment aren't checked against measurements."], "members": [{"member": "e⁻ + CF3OCF=CF2 → CF2CFO + CF3⁻", "ωB97M-V": 0.57, "PBE0-D3(BJ)": 0.65, "r²SCAN-D4": 0.45, "B2GP-PLYP-D3(BJ)": 0.59, "CCSD(T)": 0.71}, {"member": "e⁻ + c-C3F6O → C2F3O (SMILES F[C]1OC1(F)F) + CF3⁻", "ωB97M-V": 2.44, "PBE0-D3(BJ)": 2.49, "r²SCAN-D4": 2.35, "B2GP-PLYP-D3(BJ)": 2.42, "CCSD(T)": 2.48}, {"member": "e⁻ + i-C3F7OCH3 → CH3OCFCF3 + CF3⁻", "ωB97M-V": 1.99, "PBE0-D3(BJ)": 1.98, "r²SCAN-D4": 1.92, "B2GP-PLYP-D3(BJ)": 1.96}, {"member": "e⁻ + CF3CH2OCF2CHF2 → CHF2CF2OCH2 + CF3⁻", "ωB97M-V": 2.3, "PBE0-D3(BJ)": 2.39, "r²SCAN-D4": 2.22, "B2GP-PLYP-D3(BJ)": 2.32}, {"member": "e⁻ + n-C3F7OCF=CF2 → CF2CFOCF2CF2 + CF3⁻", "ωB97M-V": 2.17, "PBE0-D3(BJ)": 2.16, "r²SCAN-D4": 2.08, "B2GP-PLYP-D3(BJ)": 2.14}], "agreement": {"margin": 0.05, "all methods": {"on_each_member's_sign": {"agree": 5, "disagree": 0}, "on_each_pair's_order": {"agree": 10, "disagree": 0}}, "PBE0-D3(BJ) against ωB97M-V": {"on_each_member's_sign": {"agree": 5, "disagree": 0}, "on_each_pair's_order": {"agree": 10, "disagree": 0}, "mean_difference": 0.04, "mean_absolute_difference_as_percent_of_the_mean_size": 2.5, "mean_absolute_difference_in_changes_between_members_as_percent_of_their_mean_size": 7.2}, "r²SCAN-D4 against ωB97M-V": {"on_each_member's_sign": {"agree": 5, "disagree": 0}, "on_each_pair's_order": {"agree": 10, "disagree": 0}, "mean_difference": -0.09, "mean_absolute_difference_as_percent_of_the_mean_size": 4.8, "mean_absolute_difference_in_changes_between_members_as_percent_of_their_mean_size": 2.7}, "B2GP-PLYP-D3(BJ) against ωB97M-V": {"on_each_member's_sign": {"agree": 5, "disagree": 0}, "on_each_pair's_order": {"agree": 10, "disagree": 0}, "mean_difference": -0.008, "mean_absolute_difference_as_percent_of_the_mean_size": 1.3, "mean_absolute_difference_in_changes_between_members_as_percent_of_their_mean_size": 3.7}, "CCSD(T) against ωB97M-V": {"on_each_member's_sign": {"agree": 2, "disagree": 0}, "on_each_pair's_order": {"agree": 1, "disagree": 0}, "mean_difference": 0.09, "mean_absolute_difference_as_percent_of_the_mean_size": 6.0, "mean_absolute_difference_in_changes_between_members_as_percent_of_their_mean_size": 5.3}}}, {"quantity": "the threshold at 0 K of dissociative ionisation, in eV", "methods_and_checks": ["A threshold is the least energy that an electron has to bring for the parts at rest, with no barrier or resonance calculated, and a negative one means that the step gives out energy. Single points in PySCF, in a triple-zeta basis with diffuse functions (quadruple zeta for CCSD(T)), on ωB97X-D3(BJ) structures, with a shared spin–orbit shift and, unless the value is vertical, zero-point energy. A member may never have been made. Each ion has the lowest form that any start reached. Other isomers weren't searched for, and may lie lower. The check that follows covers only the members that are marked as within it. On 16 measured thresholds of dissociative ionisation (of halomethanes, three hydrides and three carbonyls), ωB97M-V is off by a mean of 0.25 eV (2.1%), which passes the limit of 3% that was set beforehand, as do its trends."], "members": [{"member": "e⁻ + CF3OCF=CF2 → CF2CFO⁺ + CF3 + 2 e⁻", "note": "It's within the check.", "ωB97M-V": 11.93, "PBE0-D3(BJ)": 11.85, "r²SCAN-D4": 11.66, "B2GP-PLYP-D3(BJ)": 11.79, "CCSD(T)": 11.96}, {"member": "e⁻ + c-C3F6O → C2F3O⁺ (from the SMILES F[C]1OC1(F)F) (rearranged) + CF3 + 2 e⁻", "note": "C2F3O⁺ (from the SMILES F[C]1OC1(F)F) has 1 stretched or broken O–C bond (2.36 Å). So this value isn't comparable with an intact ion's."}, {"member": "e⁻ + i-C3F7OCH3 → CH3OCFCF3⁺ + CF3 + 2 e⁻", "note": "It's within the check.", "ωB97M-V": 11.23, "PBE0-D3(BJ)": 11.01, "r²SCAN-D4": 10.97, "B2GP-PLYP-D3(BJ)": 11.08}, {"member": "e⁻ + CF3CH2OCF2CHF2 → CHF2CF2OCH2⁺ + CF3 + 2 e⁻", "note": "It's within the check.", "ωB97M-V": 11.89, "PBE0-D3(BJ)": 11.8, "r²SCAN-D4": 11.69, "B2GP-PLYP-D3(BJ)": 11.79}, {"member": "e⁻ + n-C3F7OCF=CF2 → CF2CFOCF2CF2⁺ (rearranged) + CF3 + 2 e⁻", "note": "CF2CFOCF2CF2⁺ has 1 new C–C contact at a bonding distance (1.60 Å). So this value isn't comparable with an intact ion's.", "ωB97M-V": 12.0, "PBE0-D3(BJ)": 11.75, "r²SCAN-D4": 11.69, "B2GP-PLYP-D3(BJ)": 11.99}]}, {"quantity": "the threshold at 0 K of dissociative attachment, with the electron on what remains, in eV", "methods_and_checks": ["A threshold is the least energy that an electron has to bring for the parts at rest, with no barrier or resonance calculated, and a negative one means that the step gives out energy. Single points in PySCF, in a triple-zeta basis with diffuse functions (quadruple zeta for CCSD(T)), on ωB97X-D3(BJ) structures, with a shared spin–orbit shift and, unless the value is vertical, zero-point energy. A member may never have been made. Each ion has the lowest form that any start reached. Other isomers weren't searched for, and may lie lower. Thresholds of attachment aren't checked against measurements."], "members": [{"member": "e⁻ + CF3OCF=CF2 → CF2CFO⁻ + CF3", "ωB97M-V": 0.38, "PBE0-D3(BJ)": 0.26, "r²SCAN-D4": 0.07, "B2GP-PLYP-D3(BJ)": 0.18, "CCSD(T)": 0.35}, {"member": "e⁻ + c-C3F6O → C2F3O⁻ (from the SMILES F[C]1OC1(F)F) + CF3", "ωB97M-V": 1.84, "PBE0-D3(BJ)": 1.86, "r²SCAN-D4": 1.68, "B2GP-PLYP-D3(BJ)": 1.73, "CCSD(T)": 1.8}, {"member": "e⁻ + i-C3F7OCH3 → CH3OCFCF3⁻ + CF3", "ωB97M-V": 2.3, "PBE0-D3(BJ)": 2.23, "r²SCAN-D4": 2.16, "B2GP-PLYP-D3(BJ)": 2.22}, {"member": "e⁻ + CF3CH2OCF2CHF2 → CHF2CF2OCH2⁻ + CF3", "ωB97M-V": 3.02, "PBE0-D3(BJ)": 2.98, "r²SCAN-D4": 2.84, "B2GP-PLYP-D3(BJ)": 2.96}, {"member": "e⁻ + n-C3F7OCF=CF2 → CF2CFOCF2CF2⁻ + CF3", "ωB97M-V": 1.9, "PBE0-D3(BJ)": 1.88, "r²SCAN-D4": 1.8, "B2GP-PLYP-D3(BJ)": 1.84}], "agreement": {"margin": 0.05, "all methods": {"on_each_member's_sign": {"agree": 5, "disagree": 0}, "on_each_pair's_order": {"agree": 9, "disagree": 0, "too_close_to_tell": 1}}, "PBE0-D3(BJ) against ωB97M-V": {"on_each_member's_sign": {"agree": 5, "disagree": 0}, "on_each_pair's_order": {"agree": 9, "disagree": 0, "too_close_to_tell": 1}, "mean_difference": -0.046, "mean_absolute_difference_as_percent_of_the_mean_size": 2.9, "mean_absolute_difference_in_changes_between_members_as_percent_of_their_mean_size": 5.7}, "r²SCAN-D4 against ωB97M-V": {"on_each_member's_sign": {"agree": 5, "disagree": 0}, "on_each_pair's_order": {"agree": 10, "disagree": 0}, "mean_difference": -0.178, "mean_absolute_difference_as_percent_of_the_mean_size": 9.4, "mean_absolute_difference_in_changes_between_members_as_percent_of_their_mean_size": 8.0}, "B2GP-PLYP-D3(BJ) against ωB97M-V": {"on_each_member's_sign": {"agree": 5, "disagree": 0}, "on_each_pair's_order": {"agree": 10, "disagree": 0}, "mean_difference": -0.102, "mean_absolute_difference_as_percent_of_the_mean_size": 5.4, "mean_absolute_difference_in_changes_between_members_as_percent_of_their_mean_size": 5.7}, "CCSD(T) against ωB97M-V": {"on_each_member's_sign": {"agree": 2, "disagree": 0}, "on_each_pair's_order": {"agree": 1, "disagree": 0}, "mean_difference": -0.035, "mean_absolute_difference_as_percent_of_the_mean_size": 3.2, "mean_absolute_difference_in_changes_between_members_as_percent_of_their_mean_size": 0.7}}}]}